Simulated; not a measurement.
{"formula": "Pb8Zn(BO3)6", "space_group": "R-3", "property": "Bader charges", "method": {"name": "r²SCAN, with Bader's analysis of the density", "program": "our DFT code", "known_error": "In our tests on over 100 crystals, our DFT code's and VASP's mean charges of an element differed by 0.01 e in the median, and by about 0.3 e at most, in perchlorates, where our DFT code's match a calculation with all the electrons."}, "notes": ["Sites are numbered by element in the order of the structure's list, and are given only where an element's atoms differ by 0.05 e or more.", "A Bader charge is not an oxidation state: in a salt it's usually smaller, and in an alloy it also counts how the atoms share the space.", "Our own script averages the atoms' charges, and gives any maximum of the density on a bond between two like atoms of a non-metal or metalloid to those atoms.", "The values leave out spin–orbit coupling.", "The remaining notes are on the crystal's structure and ground state.", "The gap in r²SCAN is typically 20 to 30% too narrow, by our tests.", "With spin–orbit coupling a gap in r²SCAN is usually too narrow, so it needn't be nearer the real one than the gap without."], "structure": {"cell": {"a": 9.59, "c": 18.251}, "sites": [["Pb", "6c", 0, 0, 0.1907], ["Pb", "18f", 0.0333, 0.2695, 0.5853], ["Zn", "3a", 0, 0, 0], ["B", "18f", 0.0183, 0.6034, 0.5724], ["O", "18f", 0.0081, 0.3999, 0.129], ["O", "18f", 0.03, 0.187, 0.072], ["O", "18f", 0.0663, 0.5596, 0.4138]], "relaxed_in": "r²SCAN", "starting_structure": "a calculated one from the Materials Cloud three-dimensional crystals database, as copied in the data set Massive Atomic Diversity"}, "values": {"mean_charges_e": {"Pb": 1.4, "Zn": 1.44, "B": 2.4, "O": -1.5}, "charges_of_unlike_sites_e": {"Pb1": 1.46, "Pb2": 1.39}, "mean_basin_volumes_Å3": {"Pb": 25.0, "Zn": 8.9, "B": 1.6, "O": 14.8}}, "ground_state": {"method": "r²SCAN", "program": "our DFT code", "energy_above_hull_meV_per_atom": 6, "magnetic_order": "none"}, "run_times": {"this_property": ["Our DFT code, r²SCAN single point with Bader charges (33 atoms, 80 k-points): 31 s on 16 vCPUs (AMD EPYC)."]}}